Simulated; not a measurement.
{"formula": "Ti6IrN4", "space_group": "Cmcm", "property": "band gap", "method": {"name": "HSE06, without phonons or spin–orbit coupling, but for the values that name the coupling", "program": "dft", "known_error": "In our tests HSE06 closed several narrow gaps, of up to 0.3 eV, and an optical one of 0.75 eV. A zero can also be false where the real crystal has a lower symmetry."}, "notes": ["The calculation keeps the crystal's symmetry, so it could miss a gap that needs orbitals or charges to order, or atoms to pair."], "values": {"band_gap_eV": 0.0, "band_gap_with_spin_orbit_eV": 0.0}, "structure": {"cell": {"a": 3.01, "b": 10.301, "c": 16.036}, "sites": [["Ti", "4a", 0, 0, 0], ["Ti", "4c", 0, 0.1411, 0.25], ["Ti", "8f", 0, 0.2778, 0.5787], ["Ti", "8f", 0, 0.4613, 0.1481], ["Ir", "4c", 0, 0.834, 0.25], ["N", "8f", 0, 0.093, 0.1195], ["N", "8f", 0, 0.3623, 0.039]], "relaxed_in": "r²SCAN", "starting_structure": "a calculated one from the Alexandria database"}, "ground_state": {"method": "r²SCAN", "program": "dft", "energy_above_hull_meV_per_atom": 29, "band_gap_eV": 0.0, "band_gap_with_spin_orbit_eV": 0.0, "magnetic_order": "none"}, "notes_on_the_results": {"notes": ["When HSE06 is made self-consistent with spin–orbit coupling, there is still no gap."]}, "run_times": {"this_property": ["HSE06 single point with band energies (22 atoms, 54 k-points, bands at 14 k-points): 45 s on 16 vCPUs (AMD EPYC).", "HSE06 single point (22 atoms, 54 k-points): 26 s on 16 vCPUs (AMD EPYC).", "r²SCAN+SOC single point with band energies (22 atoms, 160 k-points, with a search for the band edges over many further k-points): 53 s on 16 vCPUs (AMD EPYC).", "HSE06+SOC single point with band energies (22 atoms, 54 k-points, bands at 5 k-points): 15 min on 16 vCPUs (Intel Xeon).", "Together these used 4.5 vCPU-hours."]}}